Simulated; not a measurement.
{"formula": "TlTi2Cl6", "space_group": "C2/m", "property": "effective masses", "method": {"name": "r²SCAN+U+rVV10 without spin–orbit coupling or phonons, as the bare bands' conductivity masses, averaged over each edge's carriers at 300 K", "program": "The DFT code and BoltzTraP2 26.3.1"}, "notes": ["A carrier's mass is the harmonic mean over directions.", "The distance to the next band is the least at one k-point, among the states within 0.1 eV of the edge.", "A density-of-states mass is that of one band with both spins which would hold as many carriers.", "The moments are held in their order, which a real crystal may have lost at 300 K. Another order, even of nearly the same energy, can halve or double a heavy mass.", "Values are capped at 50 mₑ. A heavier mass is only rough, and the interpolation's noise can make it far too light.", "These masses can depend strongly on the U, and with the same U two codes differed by a quarter in one of our tests. Real carriers in such a crystal may hop as small polarons, which are left out.", "Coordinates of k are in the reciprocal axes of the conventional cell.", "The remaining notes are on the crystal's structure and ground state.", "In our tests on five chlorides and bromides, the gap in r²SCAN with a U was up to 1.5 eV too narrow.", "r²SCAN+U+rVV10 can choose the wrong magnetic order, or give one to a crystal that really has none.", "A U can give moments to a compound with one d electron that really has none, as it does the metal SrVO₃, and VO₂, whose ions really pair.", "With a U, an order of the d orbitals can distort a crystal far more than it really does."], "caution": "Some of these results are doubtful; see the notes after them.", "structure": {"cell": {"a": 6.394, "b": 10.771, "c": 7.253, "beta": 90.89}, "sites": [["Tl", "2a", 0, 0, 0], ["Ti", "4h", 0, 0.3415, 0.5], ["Cl", "4i", 0.3714, 0, 0.7135], ["Cl", "8j", 0.1711, 0.1761, 0.3114]], "relaxed_in": "r²SCAN+U+rVV10 (U = 1.4 eV on Ti)", "starting_structure": "a calculated one from the Alexandria database"}, "values": {"electron_mass_mₑ": 5.3, "electron_masses_by_direction_mₑ": {"along a": 3.4, "along b": 3.8, "along c": "over 50"}, "electron_density_of_states_mass_mₑ": 3.7, "effective_density_of_conduction_states_at_300_K_per_cm3": 1.8e+20, "conduction_bottom_at": "Γ", "distance_to_the_next_conduction_band_of_its_spin_eV": 0.7, "distance_to_the_conduction_bottom_of_the_other_spin_eV": 1.39, "hole_mass_mₑ": 5.5, "hole_masses_by_direction_mₑ": {"along b": 3.3, "at 20° from [10−1]": 4.8, "at 13° from [101]": 30}, "hole_density_of_states_mass_mₑ": 6.8, "effective_density_of_valence_states_at_300_K_per_cm3": 4.5e+20, "valence_top_at": "zone-boundary point k = (0.5, 0.5, −0.5)", "distance_to_the_next_valence_band_of_its_spin_eV": 0.42, "distance_to_the_valence_top_of_the_other_spin_eV": 2.11}, "ground_state": {"method": "r²SCAN+U+rVV10", "program": "dft", "energy_above_hull_meV_per_atom": 25, "magnetic_order": "ferromagnetic", "kind_of_order_is_decided_in_this_method": false}, "notes_on_the_results": {"notes": ["Electrons, whose edge lies at Γ: 3.43 mₑ along a, 3.83 along b and 65 along c, with a harmonic mean of 5.28. Their density-of-states mass, that of one band with both spins which would hold as many carriers as all their valleys do, is 3.69 mₑ. At the edge's own wavevector, the next band of its spin lies 1.02 eV higher. Among the states within 0.1 eV of the edge, that vertical distance falls to about 0.70 eV. The other spin's edge lies about 1.39 eV higher.", "HSE06 puts the valence top at Γ, so the holes' masses may differ from these.", "The gap of these bands, 0.56 eV, is well under HSE06's, 0.99, but HSE06 can overstate the gaps of such compounds, so either may be the nearer.", "The real crystal may be a metal, without these band edges.", "The remaining notes are on the crystal's structure and ground state.", "The crystal's relaxation began in space group P-31m with 9 atoms in the primitive cell, and didn't keep that symmetry.", "The magnetic order is undecided, since the lowest states are too close to rank with confidence."], "on_the_method": {"known_error": "We have no test on magnets or on bands as narrow as its electrons' and holes', whose masses depend strongly on the functional and the U, and whose real carriers often hop as small polarons."}}, "run_times": {"this_property": ["r²SCAN+U+rVV10 single point with band energies, 5 runs (9 atoms, 192 k-points, spin-polarised): from 23 s (bands at 72 k-points) to 58 s (bands at 320 k-points) on 16 vCPUs (Intel Xeon), summing to 3.2 min.", "BoltzTraP2, band interpolation and Boltzmann transport (9 atoms, 3 bands, 551 irreducible k-points): 5 s on 4 vCPUs (AMD EPYC).", "Together these used 51 vCPU-minutes."]}}